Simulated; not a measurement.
{"formula": "YbSbO4", "space_group": "P-1", "property": "magnetic ground state among collinear orders", "method": {"name": "r²SCAN", "program": "dft", "known_error": "On compounds of Ce, Yb and the actinides in our tests, it told rightly whether a magnet has a net moment or is an antiferromagnet in 29 of 41, and gave moments to 30 of 43 that have no magnetic order. Its competing phases and elements may have used any of our builds. Put on one zero, their energies agreed within 0.13 meV per atom in nine of ten, but about one magnetic run in fifty ended in another state."}, "notes": ["The moments are spins alone, and a site's is that within a sphere whose radius is about 0.4 of its atom's shortest bond.", "A label such as Yb1 counts that element's sites, in the structure's order.", "The values with spin–orbit coupling rest on a further run, with no atom moved and the spins started along c. All the others leave it out.", "r²SCAN binds trivalent Yb too weakly, by about 0.6 eV for each Yb atom beyond its usual error, and divalent YbCl₂ by 0.4, in our tests against measurement. It also puts Yb's filled 4f levels too high, which narrows the gap of a compound of divalent Yb or closes it.", "Beside the open 4f shell of trivalent Ce, Eu or Yb, the gap in r²SCAN usually opens at the 4f levels, and was 4 to 8 times too narrow in our tests on five oxides.", "With spin–orbit coupling a gap in r²SCAN is usually too narrow, so it needn't be nearer the real one than the gap without."], "caution": "Some of these results are doubtful; see the notes after them.", "values": {"magnetic_order": "ferromagnetic", "kind_of_order_is_decided_in_this_method": false, "net_moment_μB_per_formula_unit": 1.0, "magnetisation_T": 0.16, "site_moments_μB": {"Yb1": 0.93, "Yb2": 0.93}, "with_spin_orbit": {"sizes_of_spin_moments_μB": {"Yb": 0.86}, "net_spin_moment_μB_per_formula_unit": 0.92}, "without_it_on_the_same_k_points": {"sizes_of_spin_moments_μB": {"Yb": 0.93}, "net_spin_moment_μB_per_formula_unit": 1.0}, "list_of_orders": [{"order": "parallel spins", "energy_meV_per_magnetic_atom": 0}, {"order": "spins opposed in none of the Yb1–Yb2 pairs at 3.70 Å, none of the Yb2–Yb2 pairs at 3.79 Å and all of the Yb1–Yb1 pairs at 5.78 Å", "energy_meV_per_magnetic_atom": 0.0}, {"order": "spins opposed in none of the Yb1–Yb2 pairs at 3.70 Å, all of the Yb2–Yb2 pairs at 3.79 Å and none of the Yb1–Yb1 pairs at 5.78 Å", "energy_meV_per_magnetic_atom": 0.0}, {"order": "spins opposed in all of the Yb1–Yb2 pairs at 3.70 Å, none of the Yb2–Yb2 pairs at 3.79 Å and all of the Yb1–Yb1 pairs at 5.78 Å", "energy_meV_per_magnetic_atom": 0.3}]}, "structure": {"cell": {"a": 5.281, "b": 7.419, "c": 7.541, "alpha": 81.5, "beta": 88.31, "gamma": 89.77}, "sites": [["Yb", "2i", 0.2156, 0.3897, 0.3473], ["Yb", "2i", 0.2652, 0.8864, 0.3672], ["Sb", "2i", 0.2373, 0.3074, 0.8364], ["Sb", "2i", 0.2749, 0.8095, 0.8364], ["O", "2i", 0.0052, 0.8828, 0.6677], ["O", "2i", 0.0346, 0.3278, 0.6138], ["O", "2i", 0.0888, 0.8121, 0.0663], ["O", "2i", 0.1232, 0.5632, 0.8309], ["O", "2i", 0.3926, 0.0625, 0.8276], ["O", "2i", 0.4017, 0.3083, 0.0688], ["O", "2i", 0.4708, 0.6194, 0.3184], ["O", "2i", 0.4918, 0.8257, 0.6114]], "relaxed_in": "r²SCAN", "starting_structure": "a guess, made by putting other elements into another crystal's structure, and relaxing or resizing it with learned potentials"}, "ground_state": {"method": "r²SCAN", "program": "dft", "energy_above_hull_meV_per_atom": 0}, "notes_on_the_results": {"notes": ["By their coarse meshes of k-points, the list's energies can be several meV off.", "The lowest orders that were compared lie within 1 meV per magnetic atom of each other, so in this method the crystal would order only below about 10 K, if at all, unless other pairs of spins couple more strongly.", "The magnetic order is undecided, since the lowest states are too close to rank with confidence. One of them has opposed spins and no net moment, and the values are for another.", "This is the lowest state found from 35 collinear starts. The list's distances and energies, per Yb, are from rougher runs with fewer k-points, on the structure relaxed from parallel spins. With the full k-points, and relaxed only where that promised a gain, the best other state lies within 0.1 meV per Yb of it. In the rougher runs, an opposed order at +0.3 meV per Yb has a gap in r²SCAN that is 0.14 eV wider than parallel spins'. The list leaves out further states, from +0.1 up."]}}